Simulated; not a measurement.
{"formula": "SrWO4", "space_group": "I4_1/a", "property": "relaxed structure and ground state", "method": {"name": "r²SCAN+D3", "program": "dft", "in_general": "The crystal is relaxed with density functional theory in a plane-wave PAW code, using r²SCAN+D3, with spin. That is r²SCAN, a meta-GGA functional, with the D3(BJ) correction for dispersion forces. DFT starts from a learned potential's guess (PET-MAD or PET-OMat) where that lies near the starting structure, and from the starting structure too where the guess goes far. A few collinear magnetic orders are tried wherever a moment survives, and the relaxation keeps the starting symmetry unless such an order lowers it. All this is at 0 K, for perfectly ordered crystals, without zero-point energy, spin–orbit coupling or a Hubbard U. D3 adds an attraction between pairs of atoms, whose strength goes by their elements and their numbers of neighbours. It is used with Becke–Johnson damping and without its three-body term. D4 has one, but its pair terms differ too, since they depend on charges and have other fitted numbers. In the binding between layers, chains or molecules, that difference outweighed the triples in about half of 38 crystals that we compared. For some elements the pairs' strength can change abruptly with the number of neighbours, which put steps of up to 75 meV per atom in the energies of their measured crystals as we scaled the cells. Such steps turned up with Cr, Mn, Fe, Co, Ni, Ge, Mo, Tc, Ru, Pd, In, Sn, W, Re, Tl and Pb, though seldom with some of them."}, "notes": ["The dispersion term of r²SCAN+D3 can change abruptly with an atom's number of neighbours. As we scaled measured crystals' cells, this put steps of up to 8 meV per atom in the energies of some with W. We didn't check this crystal or its elements' references for such a step. One could make its cell and energy wrong."], "values": {"volume_Å3_per_atom": 14.48, "density_g_per_cm3": 6.41, "formation_energy_eV_per_atom": -2.908, "band_gap_eV": 4.96, "least_direct_gap_eV": 4.96, "magnetic_order": "none"}, "structure": {"origin_choice": 2, "cell": {"a": 5.411, "c": 11.864}, "sites": [["Sr", "4a", 0, 0.25, 0.125], ["W", "4b", 0, 0.25, 0.625], ["O", "16f", 0.1428, 0.015, 0.7081]], "relaxed_in": "r²SCAN+D3", "starting_structure": "a calculated one from the Materials Project", "before_relaxation": {"space_group": "I4_1/a", "origin_choice": 2, "cell": {"a": 5.44, "c": 11.94}, "sites": [["Sr", "4a", 0, 0.25, 0.125], ["W", "4b", 0, 0.25, 0.625], ["O", "16f", 0.1422, 0.0144, 0.708]]}}, "notes_on_the_results": {"notes": ["Relaxed SrWO₄: space group I4_1/a, 12 atoms in the primitive cell, 14.48 Å³ per atom, 6.41 g/cm³", "Neighbours: Sr has 8 O (4 at 2.56 and 4 at 2.60 Å) [SrO₈ triangular dodecahedron]. W has 4 O at 1.78 Å [WO₄ tetrahedron]. O has 1 W at 1.78 Å and 2 Sr at 2.56 and 2.60 Å. The shortest Sr–W distance is 3.83 Å.", "Formation energy: −2.908 eV per atom, from fcc Sr (space group Fm-3m, ferromagnetic in r²SCAN+D3, unlike the real metal; the moments lower it by about 8 meV per atom), bcc W (space group Im-3m) and O₂ molecules.", "Magnetism: no moments survive from a start with parallel spins.", "Band gap (r²SCAN+D3): 4.96 eV, direct, at Γ."]}, "run_times": {"this_calculation": ["r²SCAN+D3 single point, 2 runs (12 atoms): 11 s (75 k-points, spin-polarised) and 18 s (245 k-points) on 4 vCPUs.", "r²SCAN+D3 relaxation (12 atoms, 75 k-points, 5 steps): 7 s on 4 vCPUs (AMD EPYC).", "r²SCAN+D3 single point with band energies, 2 runs (12 atoms, 75 k-points): 4 s (bands at 3 k-points) and 18 s (bands at 49 k-points) on 4 vCPUs.", "s-dftd3, D3 dispersion energies at several volumes (12 atoms): 1 s on 4 vCPUs (AMD EPYC).", "Together these used 3.9 vCPU-minutes."]}}